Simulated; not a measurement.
{"formula": "Ba2MgAs2", "space_group": "Cmc2_1", "property": "point defect", "of": {"defect": "Co on Mg's site"}, "method": {"name": "r²SCAN+rVV10 supercell at one k-point, searched from several starting structures in PBEsol, corrected for its size, and set against HSE06's band edges", "program": "VASP 6.6.1, with our DFT code for the band edges and the permittivity, and pydefect 0.10.1 for the correction", "known_error": "Twenty-nine levels of Ti to Cu, nearly all in tetrahedral semiconductors, were 0.2 eV from measured ones on average, but both in gaps of over 3.5 eV were 0.8 too high; formation energies were 0.5 eV off for Schottky and Frenkel pairs, nearly all in halides, and a like calculation of neutral oxygen vacancies was 0.8 eV off."}, "notes": ["Charges from +3 to −3 were calculated, in a supercell of 50 atoms whose images lie 12.1 Å apart. There, at one mean-value k-point, away from Γ, VASP relaxed 39 defect structures with PBEsol, and then, with r²SCAN+rVV10, the best at each charge that the defect held. A relaxation stops, often at its first step in the second functional, once it is predicted to gain under 4 meV more in the first or 8 meV in the second, and that gain is counted. One that runs out of steps may have up to 50 meV left. The size correction (after Kumagai and Oba) uses a static permittivity of 15.2 to 15.7 by axis.", "Where Co has a partly filled d or f shell, its levels are less sure, since r²SCAN misplaces such a shell.", "The remaining notes are on the crystal's structure and ground state.", "The gap in r²SCAN+rVV10 is typically 20 to 30% too narrow, by our tests."], "caution": "Some of these results are doubtful; see the notes after them.", "values": {"host_band_gap_eV": 1.46, "stable_charges": [1, 0, -1], "transition_levels": [{"charges": "+1/0", "above_valence_band_eV": 0.06, "below_conduction_band_eV": 1.4}, {"charges": "0/-1", "above_valence_band_eV": 0.93, "below_conduction_band_eV": 0.54}], "formation_energy_with_fermi_level_at_valence_band_top_eV": {"+3": 1.85, "+2": 1.4, "+1": 1.16, "0": 1.23, "-1": 2.15, "-2": 4.23}, "formation_energy_with_fermi_level_in_mid_gap_eV": 1.23, "growth_for_these_energies": {"favours_the_defect": "most", "chemical_potentials_from_elements_at_0_K_eV": {"Co": 0.0, "Mg": -0.95}, "in_equilibrium_with": ["elemental Co", "solid BaMg₂As₂ from the Materials Project", "solid Ba₅As₄ (structure by analogy)"]}, "unpaired_electrons": {"+1": 4, "0": 3, "-1": 2}, "capture_of_a_carrier": {"charge_before": -1, "captures": "hole", "zero_phonon_line_eV": 0.93, "relaxation_energy_eV": 0.26, "mean_phonon_energy_meV": 17, "huang_rhys_factor": 15.7, "classical_barrier_to_nonradiative_capture_eV": 0.41, "emission_peak_if_radiative_eV": 0.66, "emission_width_at_300_K_eV": 0.28}}, "structure": {"cell": {"a": 4.58, "b": 17.3, "c": 8.138}, "sites": [["Ba", "4a", 0, 0.0422, 0], ["Ba", "4a", 0, 0.2037, 0.3275], ["Mg", "4a", 0, 0.4072, 0.1411], ["As", "4a", 0, 0.168, 0.7135], ["As", "4a", 0, 0.4437, 0.8031]], "relaxed_in": "r²SCAN+rVV10", "starting_structure": "a calculated one from the Open Quantum Materials Database"}, "ground_state": {"method": "r²SCAN+rVV10", "program": "our DFT code", "energy_above_hull_meV_per_atom": 0, "magnetic_order": "none"}, "notes_on_the_results": {"notes": ["Aligned by the mean electrostatic potential, HSE06's valence-band top lies 0.23 eV below r²SCAN+rVV10's, and its conduction-band bottom 0.12 eV above r²SCAN+rVV10's, whose gap is 1.11 eV with the supercell's settings. Unless it is said below, a deep level stays put while those edges move, so its depth changes by that edge's shift.", "At a charge of +1, with four unpaired electrons and 79% of the atoms' spin on one Co, it has 4 As at 2.47 to 2.72 Å, where Mg had 4 As at 2.70 to 2.90 Å. At a charge of 0, with three unpaired electrons and 91% of the atoms' spin on one Co, it has 4 As at 2.57 to 2.88 Å, where Mg had 4 As at 2.70 to 2.90 Å. At a charge of −1, with two unpaired electrons and 98% of the atoms' spin on one Co, it has 4 As at 2.58 to 3.00 Å, where Mg had 4 As at 2.70 to 2.90 Å.", "At a charge of −1 the defect can capture a hole from the valence-band top, which frees 0.93 eV. The atoms then move, by 3.1 amu^½ Å in mass-weighted distance, and give 0.26 eV to phonons, so the emission peaks at 0.66 eV. Of that relaxation, 0.10 eV is the correction for the cell's size, mostly for the ions' polarisation beyond it. The motion and its forces are only those within the cell. By the forces that set off that motion, the phonons' mean energy is 17 meV, and so the Huang–Rhys factor is 16. That makes the band 0.16 eV wide at half its height in the cold, and 0.28 eV at 300 K. The two states' parabolas cross 0.41 eV up, which is the classical barrier to capture without light. Any error in HSE06's gap passes into these energies. Stiff modes rule the phonons' mean energy, so the Huang–Rhys factor is a lower bound. This isn't the light of a transition within Co's own d or f shells, which wasn't calculated. In our tests in GaN, this method's emission peaks were 0.15 to 0.9 eV too low.", "With the Fermi level at the valence-band top, the formation energy is 6.96 eV at a charge of −3. By these runs that charge is never stable, and in a larger cell the defect may not keep it.", "At a charge of +3, +2 and −2, where it isn't stable, the last carriers may be the band's own, which only so small a cell holds near the defect. The level (+1/0) lies inside r²SCAN's own valence band, and would leave the gap if it moved with that edge to HSE06's. The level (+1/0) lies so near the valence-band top that the charge +1 may not be stable. Only the nearest neighbours are listed, so longer bonds may be left out.", "Another form of this crystal is 2 meV per atom lower, so this one may be unstable to a distortion that this supercell can't hold."]}, "run_times": {"this_property": ["Our DFT code, r²SCAN single point, 2 runs (10 atoms): 12 s (36 k-points) and 25 s (144 k-points) on 4 vCPUs (AMD EPYC).", "Our DFT code, r²SCAN single point with band energies, 2 runs (10 atoms, 36 k-points): 18 s (bands at 17 k-points) and 36 s (bands at 62 k-points) on 4 vCPUs (AMD EPYC).", "Our DFT code, HSE06 single point with band energies (10 atoms, 48 k-points, bands at 2 k-points): 2.8 min on 16 vCPUs (AMD EPYC).", "Our DFT code, r²SCAN single point with band energies (10 atoms, 80 k-points, bands at 4 k-points): 18 s on 4 vCPUs (AMD EPYC).", "Our DFT code, r²SCAN DFPT Γ-point phonons, permittivity and Born charges with their ground state (10 atoms, 80 k-points, further k-points of its own for the field's response): 79 s on 16 vCPUs (AMD EPYC).", "pydefect, finite-size charge corrections, 45 runs: 2 to 4 s each on 4 vCPUs, summing to 1.8 min.", "Its runs, timed or not, include those on the perfect crystal, and any on an element, but not those behind its hull of competing phases."]}}